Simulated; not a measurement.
{"formula": "HfTe3O8", "space_group": "Ia-3", "property": "large polarons", "method": {"name": "r²SCAN, by Fröhlich's model and Feynman's solution of it, from the band masses, the Born charges and the vibrations at Γ", "program": "dft", "known_error": "In our tests on six simple semiconductors and halides, the electrons' coupling lay within 20% of the value that follows from measurements in five (listed by Devreese, arXiv:cond-mat/0004497) and was half of it in CuCl (whose measured phonon we took from memory), and holes, edges of d or f bands and compounds of Pb, Bi or Po weren't tested."}, "notes": ["Spin–orbit coupling is left out. Where an edge is made of the levels of Hf or Te, other than s levels, it can change that carrier's mass severalfold, and the other values change with the mass.", "Masses are in electron masses, at the polar phonons' energy from each band edge, and α is the Fröhlich coupling. The model leaves out short-range forces, which can trap a carrier whatever its α.", "The remaining notes are on the crystal's structure and ground state.", "The gap in r²SCAN is typically 20 to 30% too narrow, by our tests.", "With spin–orbit coupling a gap in r²SCAN is usually too narrow, so it needn't be nearer the real one than the gap without."], "caution": "Some of these results are doubtful; see the notes after them.", "structure": {"cell": {"a": 11.356}, "sites": [["Hf", "8a", 0, 0, 0], ["Te", "24d", 0.203, 0, 0.25], ["O", "16c", 0.1671, 0.1671, 0.1671], ["O", "48e", 0.0635, 0.139, 0.5989]], "relaxed_in": "r²SCAN", "starting_structure": "a measured one from the Crystallography Open Database"}, "values": {"electron_frohlich_coupling": null, "electron_polaron_binding_meV": null, "electron_polaron_mass_m_e": null, "hole_frohlich_coupling": null, "hole_polaron_binding_meV": null, "hole_polaron_mass_m_e": null, "mean_longitudinal_polar_phonon_meV": null}, "ground_state": {"method": "r²SCAN", "program": "dft", "energy_above_hull_meV_per_atom": 0, "magnetic_order": "none"}, "notes_on_the_results": {"notes": ["A vibration at Γ is imaginary, at 62i cm⁻¹, so the crystal would distort. That vibration's kinetic energy is 86% Te.", "ε∞ is 4.27. What follows is for the undistorted crystal, and leaves out any vibration that stays imaginary with the long wave's own field. By the others, 1/ε∞ − 1/ε₀, as a mean over directions, is 0.277, which is over 1/ε∞, as it can be only in an unstable crystal. The longitudinal polar modes that screen most lie between 8 and 101 meV. One mean stands for them only roughly. Of all this, only ε∞ counts as a value.", "Electrons, at Γ: the conductivity mass is 0.96, and α uses ⟨√m⟩² = 0.89, over 3 bands. Summed over the polar modes, α is 5.97, and with a mean phonon of 33 meV the length √(ħ/2mω) is 11.5 Å. The polaron is bound by 218 meV, and its mass is 6.6. The bands' mixing, which is left out, would make the polaron heavier. By direction and band, the masses run from about 0.52 to 1.8 or more, so one mass stands for them only roughly. The polaron's binding and mass are unsure, since so strongly coupled a carrier may well trap itself and hop, which a large polaron's model doesn't describe. None of these numbers for the electrons counts as a value, since the crystal would distort.", "Holes, at Γ: the conductivity mass is 6.1, and α uses ⟨√m⟩² = 6.8, over 2 bands. Summed over the polar modes, α is 16.51, and with a mean phonon of 33 meV the length √(ħ/2mω) is 4.2 Å. The polaron is bound by 1040 meV, and its mass is 7400. The bands' mixing, which is left out, would make the polaron heavier. By direction and band, the masses run from about 3.5 to 11 or more, so one mass stands for them only roughly. The polaron's binding and mass are unsure, since so strongly coupled a carrier may well trap itself and hop, which a large polaron's model doesn't describe. None of these numbers for the holes counts as a value, since the crystal would distort.", "The remaining notes are on the crystal's structure and ground state.", "The ground state's band edges weren't searched for again with spin–orbit coupling, so its gap with that may be too wide."]}, "run_times": {"this_property": ["r²SCAN DFPT Γ-point phonons, permittivity and Born charges with their ground state (48 atoms, 3×3×3 k-mesh, further k-points of its own for the field's response): 3.5 min on 16 vCPUs (AMD EPYC).", "r²SCAN single point with band energies (48 atoms, 3×3×3 k-mesh, bands at 56 k-points): 40 s on 16 vCPUs (AMD EPYC).", "Together these used 66 vCPU-minutes."]}}